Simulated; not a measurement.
{"formula": "Hf4MoGe3", "space_group": "I4/mcm", "property": "relaxed structure and formation energy", "method": {"name": "r²SCAN", "program": "dft", "known_error": "On alloys and other crystals with few anions or none in our tests, it missed measured formation enthalpies by 0.05 eV per atom and volumes by 1.5% on average. Its competing phases and elements may have used any of our builds. Put on one zero, their energies agreed within 0.13 meV per atom in nine of ten, but about one magnetic run in fifty ended in another state."}, "notes": ["A learned potential took the relaxation's first steps, and DFT finished it. No distortion of lower symmetry was looked for, except any that an order of spins or orbitals brings, so the crystal may be unstable against one.", "The values with spin–orbit coupling rest on a further run, with no atom moved. All the others leave it out.", "The hull is built from a list of measured and predicted phases of these elements, in the same method. Most of those were relaxed by a learned potential and then loosely by DFT, which in a few left the potential's cell as it was.", "In our tests the cohesive energies of 22 transition metals missed by 0.4 eV per atom on average, and a compound carries its elements' errors in proportion.", "The states at the Fermi level are averaged over about 0.1 eV.", "A label such as Ge1 counts that element's sites, in the structure's order.", "The formation energy is relative to hcp Hf, bcc Mo and diamond Ge.", "Our list of phases has no other structure of this formula, so none was compared."], "structure": {"cell": {"a": 10.418, "c": 5.271}, "sites": [["Hf", "16k", 0.0787, 0.22, 0], ["Mo", "4b", 0, 0.5, 0.25], ["Ge", "4a", 0, 0, 0.25], ["Ge", "8h", 0.1576, 0.6576, 0]], "relaxed_in": "r²SCAN", "before_relaxation": {"source": "a calculated one from the Alexandria database", "space_group": "I4/mcm", "cell": {"a": 10.469, "c": 5.297}, "sites": [["Hf", "16k", 0.0783, 0.2201, 0], ["Mo", "4b", 0, 0.5, 0.25], ["Ge", "4a", 0, 0, 0.25], ["Ge", "8h", 0.1577, 0.6577, 0]]}}, "values": {"formation_energy_eV_per_atom": -0.641, "energy_above_hull_meV_per_atom": 56, "cohesive_energy_eV_per_atom": 5.98, "band_gap_eV": 0.0, "states_at_fermi_level_per_eV_per_atom": 0.34, "unenhanced_sommerfeld_coefficient_mJ_per_K2_per_mol_of_atoms": 0.81, "density_g_per_cm3": 11.93, "volume_Å3_per_atom": 17.88, "magnetic_order": "none", "formation_energy_with_spin_orbit_eV_per_atom": -0.644, "band_gap_with_spin_orbit_eV": 0.0, "states_at_fermi_level_with_spin_orbit_per_eV_per_atom": 0.36, "dimensions_of_bonding": 3, "is_polar": false, "nearest_neighbours_Å": {"Ge–Ge": 2.64, "Mo–Mo": 2.64, "Mo–Ge": 2.67, "Hf–Ge": 2.77}, "neighbours": {"Hf": "6 Ge (3 at 2.77, 1 at 2.82 and 2 at 3.04 Å), 7 Hf at 2.97 to 3.44 Å and 2 Mo at 3.30 Å", "Mo": "2 Mo at 2.64 Å, 4 Ge at 2.67 Å and 8 Hf at 3.30 Å", "Ge1": "2 Ge at 2.64 Å and 8 Hf at 2.77 Å", "Ge2": "2 Mo at 2.67 Å and 8 Hf (2 at 2.77, 2 at 2.82 and 4 at 3.04 Å)"}, "lowest_mixture_of_other_formulas": [{"formula": "Hf3Ge2", "space_group": "P4/mbm", "share_of_atoms": 0.625, "formation_energy_eV_per_atom": -0.759, "structure_is_from": "the Materials Project"}, {"formula": "HfMoGe", "space_group": "Pnma", "share_of_atoms": 0.375, "formation_energy_eV_per_atom": -0.593, "structure_is_from": "the Materials Project"}], "energy_above_that_mixture_meV_per_atom": 56}, "notes_on_the_results": {"notes": ["No lower state came from starting with parallel spins."]}, "run_times": {"relaxation_and_ground_state": ["The learned potential PET-MAD, first guess at the structure, which DFT may not use (16 atoms): 8 s on 4 vCPUs (AMD EPYC).", "r²SCAN single point, 5 runs (16 atoms): from 28 s (45 k-points, spin-polarised) to 65 s (320 k-points) on 4 vCPUs (Intel Xeon), summing to 4.2 min.", "r²SCAN relaxation (16 atoms, 160 k-points, 5 steps): 20 s on 16 vCPUs (Intel Xeon).", "r²SCAN single point with band energies (16 atoms, 160 k-points, bands at 129 k-points): 35 s on 16 vCPUs (Intel Xeon).", "r²SCAN single point with density of states (16 atoms, 81 k-points, 648-point k-mesh for the density of states): 23 s on 16 vCPUs (Intel Xeon).", "r²SCAN+SOC single point with density of states (16 atoms, 81 k-points, 648-point k-mesh for the density of states): 44 s on 16 vCPUs (Intel Xeon).", "Together these used 50 vCPU-minutes."]}}